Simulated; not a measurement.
{"formula": "Cs3KAs2O5", "space_group": "Cm", "property": "orbital make-up of the electronic states", "method": {"name": "r²SCAN, with Löwdin's projections of the states", "program": "our DFT code", "known_error": "In our tests on 61 crystals, our DFT code and VASP agreed within 0.05 eV on a centre and 1 point on a share nine times in ten, but another choice of orbitals often changes a share by 10 to 60% of itself, and typically moves a centre by 0.1 eV, or by 0.3 for an early metal's d and 0.7 for a metal's p."}, "notes": ["Our DFT code projects the states on free atoms' orbitals, made orthogonal by Löwdin's method, and our own script averages over energy, so counts and shares are approximate.", "A shell's centre is the mean energy of the middle 80% of its filled states, over all its element's atoms, and its marks are the means around their 10% and 90% points. Its count includes its share of the bonds, so a formally empty shell has one too.", "What a shell has below the lowest energy that is counted, as in the 2s bands of N, O and F, is left out, so its count can be short.", "Energies are from the valence-band top, and states are counted down to −12 eV, or −17 for Cs 5p, K 3p and As 4s. A shell may have gaps between its marks, so its centre is a mean and needn't be a level. Weight in a distant band can pull a mark far out, and the centre too.", "The shares of the highest filled and the lowest empty state are means over any states that are degenerate with them. Those within 0.3 eV can differ, since a flatter band nearby can outweigh that state.", "The empty d shell of Cs isn't projected on, so the other atoms' shares take in part of that weight.", "These states are calculated without spin–orbit coupling, which would split Cs 5p.", "The remaining notes are on the crystal's structure and ground state.", "The gap in r²SCAN is typically 20 to 30% too narrow, by our tests."], "caution": "Some of these results are doubtful; see the notes after them.", "structure": {"cell": {"a": 10.761, "b": 6.5, "c": 7.704, "beta": 98.03}, "sites": [["Cs", "2a", 0, 0, 0], ["Cs", "2a", 0.3171, 0, 0.337], ["Cs", "2a", 0.6535, 0, 0.6591], ["K", "2a", 0.3338, 0, 0.837], ["As", "2a", 0.6921, 0, 0.1379], ["As", "2a", 0.9516, 0, 0.5079], ["O", "2a", 0.8, 0, 0.3491], ["O", "4b", 0.2434, 0.29, 0.0292], ["O", "4b", 0.4222, 0.2909, 0.6346]], "relaxed_in": "r²SCAN", "starting_structure": "a calculated one from the Open Quantum Materials Database"}, "values": {"filled_shells": {"Cs 5p": {"electrons_per_atom": 5.9, "centre_eV": -7.83, "lower_mark_eV": -8.2, "upper_mark_eV": -7.2}, "K 3p": {"electrons_per_atom": 6.0, "centre_eV": -13.48, "lower_mark_eV": -13.7, "upper_mark_eV": -13.4}, "As 4s": {"electrons_per_atom": 1.2, "centre_eV": -7.27, "lower_mark_eV": -9.9, "upper_mark_eV": -0.5}, "As 4p": {"electrons_per_atom": 1.9, "centre_eV": -3.6, "lower_mark_eV": -6.5, "upper_mark_eV": -0.5}, "O 2p": {"electrons_per_atom": 5.1, "centre_eV": -2.4, "lower_mark_eV": -5.9, "upper_mark_eV": -0.9}}, "shares_within_0.3_eV_of_the_valence_band_top_percent": {"O 2p": 59, "As 4p": 19, "As 4s": 12, "the rest": 10}, "shares_within_0.3_eV_of_the_conduction_band_bottom_percent": {"As 4p": 32, "O 2p": 12, "As 4s": 2, "the rest": 55}, "shares_of_the_highest_filled_state_percent": {"O 2p": 61, "As 4p": 19, "As 4s": 12, "the rest": 9}, "shares_of_the_lowest_empty_state_percent": {"As 4p": 25, "O 2p": 9, "As 4s": 3, "the rest": 63}}, "ground_state": {"method": "r²SCAN", "program": "our DFT code", "energy_above_hull_meV_per_atom": 57, "magnetic_order": "none"}, "notes_on_the_results": {"notes": ["The highest energy at which Cs 5p holds most of the states is −7.31 eV, and the next band begins 1.95 eV above that. The highest energy at which K 3p holds most of the states is −13.36 eV, and the next band begins 3.40 eV above that.", "The rest of the states lies in shells that aren't named, such as most elements' outer s, or in no orbital, as between the atoms. At the conduction-band bottom it is so large that the named shells are a poor description. Most metals' empty p shells aren't projected on, so their neighbours' counts and shares take in part of that weight."]}, "run_times": {"this_property": ["Our DFT code, r²SCAN single point with density of states (11 atoms, 100 k-points, 800-point k-mesh for the density of states): 73 s on 16 vCPUs (Intel Xeon)."]}}